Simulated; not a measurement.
{"formula": "Y3Ag2Ga", "space_group": "P4/mmm", "property": "Bader charges", "method": {"name": "r²SCAN, with Bader's analysis of the density", "program": "our DFT code", "known_error": "In our tests on over 100 crystals, our DFT code's and VASP's mean charges of an element differed by 0.01 e in the median, and by about 0.3 e at most, in perchlorates, where our DFT code's match a calculation with all the electrons."}, "notes": ["Sites are numbered by element in the order of the structure's list, and are given only where an element's atoms differ by 0.05 e or more.", "A Bader charge is not an oxidation state: in a salt it's usually smaller, and in an alloy it also counts how the atoms share the space.", "Our own script averages the atoms' charges, and gives any maximum of the density on a bond between two like atoms of a non-metal or metalloid to those atoms.", "Electrons between the atoms, as in an electride, count as an atom's unless the density has a maximum there."], "structure": {"cell": {"a": 3.592, "c": 10.913}, "sites": [["Y", "1a", 0, 0, 0], ["Y", "2g", 0, 0, 0.3378], ["Ag", "2h", 0.5, 0.5, 0.17], ["Ga", "1d", 0.5, 0.5, 0.5]], "relaxed_in": "r²SCAN", "starting_structure": "a calculated one from the Alexandria database"}, "values": {"mean_charges_e": {"Y": 1.55, "Ag": -1.54, "Ga": -1.58}, "charges_of_unlike_sites_e": {"Y1": 1.61, "Y2": 1.53}, "mean_basin_volumes_Å3": {"Y": 17.2, "Ag": 30.0, "Ga": 29.2}}, "ground_state": {"method": "r²SCAN", "program": "our DFT code", "energy_above_hull_meV_per_atom": 27, "magnetic_order": "none"}, "run_times": {"this_property": ["Our DFT code, r²SCAN single point with Bader charges (6 atoms, 588 k-points): 18 s on 4 vCPUs (AMD EPYC)."]}}